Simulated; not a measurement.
{"formula": "V12O29", "space_group": "C2/m", "property": "surface energy and work function", "of": {"face": "(4 0 1)", "termination": "O (out of VO), with O at 0.42 Å, V (out of VO) at 0.65 Å and O at 0.89 Å beneath it as cut"}, "method": {"name": "r²SCAN on a slab", "program": "dft", "known_error": "In our r²SCAN tests on four faces of Fe and Ni, work functions were 0.25 to 1.0 eV too low, and Fe's mean surface energy matched measurement; other magnets' are untested."}, "notes": ["The slab was started in the crystal's magnetic order, and no other was tried at the face.", "The surface stress is rough: in our test on one face of a metal, it went from 0.8 to 1.9 N/m with the mesh and the thickness.", "The moments are sizes, for each element's outermost atoms, however deep those lie. Each is within a sphere whose radius is about 0.4 of its atom's shortest bond, so a change in that bond at the face changes the value by that alone.", "The cut isn't flat, but goes round some atoms.", "The cut breaks 8.3 V–O (2.01 to 2.44 Å) bonds per nm², for the two new faces together.", "The slab's atoms weren't shaken in DFT, so any distortion that orders the orbitals at the face may have been missed. In our tests with a U on six faces whose ions have a choice of orbitals, shaking lowered two surface energies, by 12 and 23%.", "The slab is bare and stoichiometric. A learned potential (PET-OMat) chose its cut and starting positions, from which r²SCAN relaxed it. A reconstruction may have been missed, and no other thickness was tried.", "The remaining notes are on the crystal's structure and ground state.", "Without a U, r²SCAN can turn an insulating oxide or halide with moments into a metal.", "r²SCAN can give a metal moments that are too large, or that the real one lacks, and can choose the wrong order."], "caution": "Some of these results are doubtful; see the notes after them.", "structure": {"cell": {"a": 28.032, "b": 3.585, "c": 10.127, "beta": 102}, "sites": [["V", "4i", 0.0616, 0, 0.0893], ["V", "4i", 0.15, 0, 0.3463], ["V", "4i", 0.1787, 0, 0.0305], ["V", "4i", 0.3047, 0, 0.2117], ["V", "4i", 0.3923, 0, 0.4646], ["V", "4i", 0.4159, 0, 0.1425], ["O", "2a", 0, 0, 0], ["O", "4i", 0.0583, 0, 0.2431], ["O", "4i", 0.0986, 0, 0.9033], ["O", "4i", 0.1252, 0, 0.519], ["O", "4i", 0.1403, 0, 0.1621], ["O", "4i", 0.1928, 0, 0.8441], ["O", "4i", 0.2065, 0, 0.391], ["O", "4i", 0.2345, 0, 0.1209], ["O", "4i", 0.2987, 0, 0.3625], ["O", "4i", 0.3324, 0, 0.01], ["O", "4i", 0.3686, 0, 0.6346], ["O", "4i", 0.3775, 0, 0.2751], ["O", "4i", 0.4286, 0, 0.9566], ["O", "4i", 0.4488, 0, 0.5004], ["O", "4i", 0.4687, 0, 0.2295]], "relaxed_in": "r²SCAN", "starting_structure": "a calculated one from the Materials Project", "slab": {"atoms": 123, "thickness_A": 15.5, "surface_cell": {"a": 3.58, "b": 26.98, "gamma": 86.2}}}, "values": {"surface_energy_J_per_m2": 0.23, "work_function_eV": 6.54, "tensile_surface_stress_averaged_over_directions_N_per_m": -0.2, "outer_atoms_move_out_from_slab_middle_A": {"O": 0.14}, "moment_within_spheres_of_topmost_atoms_μB": {"V": 0.06}, "their_moment_within_spheres_in_the_crystal_μB": {"V": 0.31}}, "ground_state": {"method": "r²SCAN", "program": "dft", "energy_above_hull_meV_per_atom": 28, "magnetic_order": "ferromagnetic", "kind_of_order_is_decided_in_this_method": false}, "notes_on_the_results": {"notes": ["The atoms of so soft a crystal can stay where the learned potential left them, with forces under the limit, so the outer atoms' moves are unsure.", "In r²SCAN+U (U = 1 eV on V) the crystal has a gap of 0.14 eV. Here it's relaxed and cut without the U, which our slabs keep only for closed shells, or for magnets with a clear gap. The slab's d or f electrons may still have settled in other orbitals than the crystal's, which isn't checked directly.", "The remaining notes are on the crystal's structure and ground state.", "The magnetic order is undecided, since the lowest states are too close to rank with confidence.", "The ground state's Fermi level lies about 0.6 eV above a gap of about 1.2 eV, with 2 electrons between them for every 41 atoms."]}, "run_times": {"this_property": ["The learned potential PET-OMat, first guess at the structure, which DFT may not use (41 atoms): 11 s on 4 vCPUs (AMD EPYC).", "The learned potential PET-OMat, screening and relaxations of candidate slabs, 5 runs: from 9 s (at most 96 atoms) to 14 min (at most 173 atoms, 8 faces) on 16 vCPUs (AMD EPYC), summing to 31 min.", "r²SCAN relaxation in a fixed cell, 3 runs (spin-polarised, cell with vacuum): from 6.3 min (82 atoms, 24 k-points, 9 steps) to 17 min (123 atoms, 11 k-points, 9 steps) on 16 vCPUs (AMD EPYC), summing to 33 min.", "r²SCAN single point, 5 runs (spin-polarised): from 4.2 min (82 atoms, 48 k-points, cell with vacuum) to 13 min (123 atoms, 48 k-points, cell with vacuum) on 16 vCPUs (AMD EPYC), summing to 42 min.", "r²SCAN single point (123 atoms, 32 k-points, spin-polarised, cell with vacuum): 9.2 min on 32 vCPUs (AMD EPYC).", "Together these used 33 vCPU-hours.", "These runs were for 3 cuts of its faces together."]}}